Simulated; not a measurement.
{"material": "amorphous SiO₂/largely crystalline HfO₂ with an oxide layer of 75% Pb and 25% Ce", "family": "dipole layers between amorphous silica and largely crystalline hafnia", "design": {"dopant": "Pb", "codopant": "Ce", "share": 25}, "added_cations_1e14_per_cm2": {"Ce": 1.81, "Pb": 5.44}, "method": "Learned potentials made this structure. NEP89 quenched the two films, and PET-MAD relaxed them, and then, with every mass set to 25 u, melted the middle of the stack at 5000 K, held it at 3200 K for 4.5 ps, cooled it to 1400 K in 9 ps and then to 100 K, and relaxed it. r²SCAN at 500 eV (PAW, Γ point, dipole correction) then relaxed it for up to 12 steps, towards 0.12 eV/Å. Atoms tagged 0 stayed where the potentials put them, and those tagged 2 moved as one body. The undoped stacks' and crystalline oxides' values were calculated beforehand in the DFT code, with the same PAW files. A threshold shift is the vacuum step of a blank, which is the same stack with a layer of HfO₂, less this stack's.", "check_against_measurements": "This method missed its check: for six elements, differences between mean shifts were 0.32 V off, where 0.25 was allowed and predicting no change gives 0.44. That supports a large change's direction, and not its size. The other quantities are unchecked. No measured shift was compared for Ce. No measured shift was compared for Pb.", "limits": "There is no silicon channel, gate metal or fixed charge, and the layer was put at the interface by hand. The potentials have no explicit long-range electrostatics. PET-MAD's energies favour large dipoles more than r²SCAN's do, so it probably exaggerates differences between layers. The slab's free faces can set its gap. The melt's height is fixed by an assumed volume for each oxide, which the added thickness mostly repeats.", "note": "This is one small glass. Its step scatters from glass to glass by 0.6 to 1.2 V, depending on the layer, so only the mean of many is a prediction. A state's shares are as the DFT code divides it among the atoms, and another division would give other shares.", "zero_of_the_shifts": "The blank only adds HfO₂ to HfO₂, which should shift nothing, yet its vacuum step lies 0.26 ± 0.05 V from that of the stack with no layer, for an unknown cause. So the zero of these shifts is unsure by about that much, and those from the blank were mostly more negative than the measured ones.", "threshold_shift_of_all_cells_V": {"mean": -0.707, "standard_error": 0.065, "cells": 122, "mean_from_the_stack_with_no_layer": -0.448}, "r2SCAN": {"vacuum_step_hafnia_less_silica_eV": -1.837, "slab_gap_eV": 0.687, "highest_filled_state_shares": {"Si": 0.03, "O": 0.8, "Hf": 0.0, "Pb": 0.17, "Ce": 0.0}, "lowest_empty_state_shares": {"Si": 0.0, "O": 0.04, "Hf": 0.0, "Pb": 0.0, "Ce": 0.95}, "threshold_shift_V": -0.096, "largest_force_left_eV_per_angstrom": 0.077, "dopants": {"Ce": {"effective_coordination_number": 4.87, "oxygen_bond_angstrom": 2.22, "share_of_its_oxygens_on_Si": 0.4, "share_of_its_oxygens_on_Hf": 0.7}, "Pb": {"effective_coordination_number": 3.48, "oxygen_bond_angstrom": 2.379, "share_of_its_oxygens_on_Si": 0.53, "share_of_its_oxygens_on_Hf": 0.53}}, "Si_O_Si_bridges": 41, "oxygens_on_one_Si": 14, "O_O_bonds": 0}, "structure_from_the_learned_potentials": {"cell_angstrom": [10.5, 10.5, 30.0], "elements": "Si O O O O Si Si O O O Si O Si O O Si Si O Si Si O O O O O O O Si O O Si O O O O O O O Si O Si Si O O Si O Si O O O O Si O O O O Si O O O Si O O Si O O Si O O Si Si Si O Hf Hf O O O O O O O O Hf O Hf O O O O O Hf O Hf O Hf O O O O O Hf Hf O O Hf Hf O O O O O Hf Hf O O O O Hf Hf O O O O Hf Hf O O O O Hf Hf O O Hf Hf O Hf Hf O O O Hf O Pb Pb O O O Ce Pb O O Pb Pb O Ce O O O O Pb", "tags": "000001011011011100101010101100101100001101100101011011011110000110100100221222121111112221212121122121112212111222111122122112111222222112212211111111111111111111", "positions_angstrom": [[2.89, 8.423, 5.948], [7.888, 6.806, 6.296], [8.286, 2.009, 7.275], [9.665, 8.575, 5.8], [4.387, 8.602, 5.373], [0.401, 8.165, 17.559], [6.776, 9.222, 8.83], [4.135, 3.307, 10.036], [0.791, 4.627, 12.97], [8.072, 8.752, 7.966], [0.88, 0.57, 12.376], [7.759, 5.317, 10.94], [1.938, 3.24, 7.015], [4.898, 0.124, 11.069], [6.746, 2.206, 14.532], [9.047, 5.006, 10.013], [1.843, 8.073, 8.489], [3.144, 2.26, 6.536], [7.166, 5.694, 12.466], [1.388, 6.0, 6.49], [6.333, 2.19, 10.732], [4.971, 0.527, 5.783], [0.797, 9.405, 12.31], [1.742, 9.541, 5.591], [7.746, 4.513, 13.463], [8.966, 5.626, 8.485], [7.805, 7.14, 12.885], [7.508, 3.638, 14.804], [0.643, 9.047, 7.948], [0.4, 2.81, 6.711], [10.437, 2.149, 10.17], [2.182, 4.626, 6.252], [3.386, 8.902, 12.245], [9.782, 7.018, 17.343], [7.006, 9.18, 5.538], [5.868, 2.868, 6.227], [1.496, 6.551, 8.022], [10.315, 5.756, 6.193], [1.95, 8.426, 11.668], [6.565, 8.187, 10.032], [8.16, 8.385, 6.372], [6.466, 0.586, 10.999], [7.13, 0.132, 9.571], [10.125, 0.452, 6.32], [8.85, 5.644, 6.861], [9.412, 3.404, 10.017], [0.329, 9.528, 6.41], [1.987, 8.309, 10.062], [4.987, 1.571, 8.287], [10.194, 1.038, 11.334], [1.604, 6.963, 12.253], [9.874, 1.693, 7.292], [1.376, 2.706, 10.733], [7.335, 0.004, 12.224], [2.157, 7.042, 5.513], [4.404, 0.452, 13.662], [3.829, 0.017, 12.266], [10.326, 5.76, 10.717], [5.569, 5.792, 12.662], [5.635, 9.435, 7.703], [4.702, 1.822, 6.694], [6.578, 3.609, 8.589], [3.113, 8.473, 7.565], [1.114, 5.51, 11.672], [0.561, 1.285, 13.778], [1.97, 3.516, 8.6], [2.561, 3.613, 10.072], [10.328, 1.296, 8.777], [8.047, 4.34, 6.397], [5.506, 2.672, 9.42], [7.188, 3.207, 7.119], [5.518, 9.542, 6.09], [3.505, 2.023, 22.799], [0.004, 0.553, 24.193], [2.189, 4.689, 17.439], [7.0, 2.023, 22.804], [5.249, 4.51, 24.569], [5.255, 6.952, 24.62], [5.293, 3.06, 20.982], [5.256, 9.76, 24.566], [2.434, 0.782, 11.916], [5.247, 8.5, 20.965], [8.756, 8.442, 20.965], [2.943, 8.997, 16.696], [7.222, 8.286, 18.9], [0.062, 4.281, 20.435], [0.001, 4.551, 22.612], [10.499, 7.274, 22.807], [0.01, 9.802, 22.608], [1.68, 8.63, 20.883], [1.757, 9.757, 24.563], [5.942, 5.501, 17.428], [3.502, 4.552, 22.614], [3.602, 4.014, 20.322], [0.002, 2.026, 22.806], [6.913, 4.075, 20.199], [2.533, 5.525, 19.47], [3.502, 7.272, 22.81], [8.75, 4.511, 24.568], [7.039, 2.87, 18.661], [7.007, 7.27, 22.801], [1.163, 1.774, 18.066], [8.864, 7.1, 19.147], [2.501, 0.275, 17.679], [1.756, 1.699, 24.616], [3.505, 0.553, 24.191], [6.074, 9.146, 17.391], [8.748, 6.955, 24.627], [8.592, 0.376, 20.067], [9.815, 1.385, 17.582], [8.777, 3.462, 20.89], [3.508, 9.797, 22.609], [7.003, 5.804, 24.196], [8.751, 3.141, 23.095], [1.064, 0.919, 19.934], [10.197, 8.929, 18.805], [1.162, 5.283, 15.861], [9.016, 3.141, 15.238], [7.001, 0.555, 24.195], [8.752, 8.39, 23.092], [6.11, 7.276, 16.609], [1.75, 4.507, 24.568], [8.756, 9.764, 24.56], [7.408, 0.029, 16.712], [7.98, 1.179, 18.297], [1.752, 8.388, 23.092], [10.205, 6.141, 20.194], [4.698, 9.908, 16.133], [1.778, 3.414, 21.063], [5.25, 1.704, 24.622], [5.252, 3.143, 23.094], [5.255, 8.389, 23.093], [1.746, 6.949, 24.622], [7.003, 9.8, 22.611], [10.498, 5.803, 24.198], [6.977, 9.49, 20.495], [1.881, 2.875, 16.409], [1.753, 3.141, 23.092], [3.5, 5.802, 24.199], [5.205, 5.222, 19.541], [8.75, 1.703, 24.622], [7.004, 4.548, 22.613], [10.471, 9.921, 20.524], [7.635, 5.531, 18.889], [8.249, 0.535, 14.372], [0.789, 7.22, 14.656], [6.757, 4.429, 15.994], [4.059, 5.09, 17.002], [2.39, 5.035, 10.801], [3.332, 7.516, 19.977], [8.427, 8.462, 11.232], [0.791, 9.062, 16.279], [2.943, 7.801, 15.093], [5.134, 7.617, 13.881], [4.644, 1.622, 15.459], [4.235, 8.574, 18.317], [0.547, 3.378, 14.723], [6.126, 0.126, 19.027], [0.602, 3.751, 18.569], [3.167, 2.805, 18.826], [1.888, 7.604, 17.972], [3.659, 0.616, 19.749]]}, "structure_after_r2SCAN": {"cell_angstrom": [10.5, 10.5, 30.0], "elements": "Si O O O O Si Si O O O Si O Si O O Si Si O Si Si O O O O O O O Si O O Si O O O O O O O Si O Si Si O O Si O Si O O O O Si O O O O Si O O O Si O O Si O O Si O O Si Si Si O Hf Hf O O O O O O O O Hf O Hf O O O O O Hf O Hf O Hf O O O O O Hf Hf O O Hf Hf O O O O O Hf Hf O O O O Hf Hf O O O O Hf Hf O O O O Hf Hf O O Hf Hf O Hf Hf O O O Hf O Pb Pb O O O Ce Pb O O Pb Pb O Ce O O O O Pb", "tags": "000001011011011100101010101100101100001101100101011011011110000110100100221222121111112221212121122121112212111222111122122112111222222112212211111111111111111111", "positions_angstrom": [[2.89, 8.423, 5.948], [7.888, 6.806, 6.296], [8.286, 2.009, 7.275], [9.665, 8.575, 5.8], [4.387, 8.602, 5.373], [0.464, 7.654, 17.537], [6.776, 9.222, 8.83], [4.149, 3.282, 10.049], [0.819, 4.564, 12.938], [8.072, 8.752, 7.966], [0.93, 0.476, 12.291], [7.739, 5.25, 10.902], [1.938, 3.24, 7.015], [4.96, 0.047, 11.081], [6.739, 1.988, 14.466], [9.046, 4.974, 9.992], [1.843, 8.073, 8.489], [3.144, 2.26, 6.536], [7.078, 5.528, 12.407], [1.388, 6.0, 6.49], [6.338, 2.16, 10.735], [4.971, 0.527, 5.783], [0.793, 9.324, 12.296], [1.742, 9.541, 5.591], [7.672, 4.353, 13.4], [8.966, 5.626, 8.485], [7.607, 7.004, 12.875], [7.53, 3.404, 14.703], [0.643, 9.047, 7.948], [0.4, 2.81, 6.711], [10.452, 2.13, 10.17], [2.182, 4.626, 6.252], [3.408, 8.81, 12.223], [9.841, 6.513, 17.321], [7.006, 9.18, 5.538], [5.868, 2.868, 6.227], [1.496, 6.551, 8.022], [10.315, 5.756, 6.193], [1.956, 8.364, 11.659], [6.545, 8.177, 10.023], [8.16, 8.385, 6.372], [6.51, 0.56, 11.0], [7.167, 0.118, 9.571], [10.125, 0.452, 6.32], [8.85, 5.644, 6.861], [9.423, 3.379, 10.02], [0.329, 9.528, 6.41], [1.989, 8.282, 10.06], [4.987, 1.571, 8.287], [10.211, 1.013, 11.335], [1.599, 6.906, 12.237], [9.874, 1.693, 7.292], [1.395, 2.683, 10.737], [7.38, -0.04, 12.216], [2.157, 7.042, 5.513], [4.258, 0.426, 13.641], [3.832, -0.07, 12.211], [10.308, 5.732, 10.724], [5.474, 5.555, 12.547], [5.635, 9.435, 7.703], [4.702, 1.822, 6.694], [6.578, 3.609, 8.589], [3.113, 8.473, 7.565], [1.115, 5.459, 11.637], [0.744, 1.159, 13.733], [1.97, 3.516, 8.6], [2.578, 3.588, 10.061], [10.328, 1.296, 8.777], [8.047, 4.34, 6.397], [5.52, 2.658, 9.42], [7.188, 3.207, 7.119], [5.518, 9.542, 6.09], [3.542, 1.473, 22.736], [0.042, 0.003, 24.129], [2.211, 4.338, 17.441], [7.038, 1.472, 22.741], [5.287, 3.96, 24.506], [5.293, 6.401, 24.557], [5.319, 2.574, 20.915], [5.294, 9.21, 24.502], [2.446, 0.632, 11.706], [5.316, 7.954, 20.889], [8.783, 7.938, 20.903], [2.955, 8.615, 16.621], [7.3, 7.882, 18.791], [0.078, 3.776, 20.403], [0.039, 4.0, 22.549], [10.536, 6.724, 22.744], [0.047, 9.252, 22.545], [1.738, 8.122, 20.815], [1.794, 9.207, 24.5], [5.984, 5.131, 17.414], [3.539, 4.001, 22.55], [3.629, 3.57, 20.301], [0.04, 1.475, 22.743], [6.929, 3.642, 20.187], [2.542, 5.096, 19.493], [3.54, 6.722, 22.746], [8.788, 3.96, 24.505], [7.033, 2.459, 18.624], [7.044, 6.72, 22.738], [1.152, 1.372, 17.951], [8.902, 6.633, 19.116], [2.543, -0.068, 17.504], [1.794, 1.148, 24.552], [3.543, 0.002, 24.127], [6.087, 8.77, 17.32], [8.786, 6.404, 24.564], [8.652, -0.111, 20.002], [9.793, 1.011, 17.508], [8.794, 2.94, 20.823], [3.546, 9.246, 22.546], [7.04, 5.254, 24.133], [8.788, 2.59, 23.031], [1.085, 0.428, 19.793], [10.287, 8.398, 18.803], [1.242, 4.966, 15.808], [9.062, 2.878, 15.01], [7.039, 0.005, 24.132], [8.79, 7.84, 23.029], [6.092, 6.891, 16.586], [1.788, 3.956, 24.505], [8.794, 9.213, 24.497], [7.381, -0.295, 16.658], [7.979, 0.774, 18.274], [1.789, 7.838, 23.029], [10.188, 5.625, 20.174], [4.717, 9.491, 16.027], [1.805, 2.895, 21.003], [5.288, 1.153, 24.559], [5.289, 2.592, 23.031], [5.293, 7.838, 23.03], [1.784, 6.399, 24.558], [7.041, 9.25, 22.548], [10.535, 5.252, 24.134], [7.03, 9.016, 20.424], [1.907, 2.552, 16.357], [1.791, 2.59, 23.029], [3.537, 5.252, 24.136], [5.207, 4.83, 19.597], [8.788, 1.153, 24.558], [7.041, 3.998, 22.55], [10.51, 9.453, 20.471], [7.611, 5.115, 18.878], [8.318, 0.394, 14.35], [0.741, 6.917, 14.593], [6.862, 4.15, 15.972], [4.092, 4.693, 17.043], [2.397, 5.021, 10.766], [3.419, 7.073, 19.919], [8.372, 8.34, 11.257], [0.793, 8.643, 16.312], [2.882, 7.498, 14.978], [5.084, 7.388, 13.736], [4.706, 1.307, 15.541], [4.245, 8.237, 18.272], [0.654, 3.184, 14.638], [6.162, -0.307, 19.004], [0.636, 3.319, 18.522], [3.198, 2.397, 18.769], [1.972, 7.093, 17.881], [3.669, 0.222, 19.608]]}, "run_times": ["melt and quench of 2 cells with the learned potential PET-MAD, 64 runs (162 atoms): 2,190 to 7,304 s each on 4 vCPUs (AMD EPYC, Intel Xeon).", "r²SCAN relaxation, 128 runs (162 atoms): 320 to 14,587 s each on 16 vCPUs (AMD EPYC, Intel Xeon).", "HSE06 single point, 3 runs (162 atoms): 591 to 923 s each on 16 vCPUs (AMD EPYC)."]}